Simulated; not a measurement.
{"formula": "Be2GeSiAs4", "space_group": "I-4", "property": "point defect", "of": {"defect": "Be vacancy", "site": ["Be", "2a", 0, 0, 0]}, "method": {"name": "HSE06 supercell at one k-point, with the atoms held where r²SCAN left them after a search in PBEsol, and corrected for its size", "program": "VASP 6.6.1, with our DFT code for the band gap and the permittivities, our DFT code for the step to the valence-band top, and pydefect 0.10.1 for the correction", "known_error": "This sort of defect wasn't checked systematically, but donors' levels deeper than 0.1 eV were 0.3 eV from measured ones on average, and anion vacancies' 0.5 eV. Any check of this hybrid's levels against measurement, here or in the notes, used r²SCAN's step from the supercell's highest filled level to the valence-band top. None was repeated with the hybrid's own step, which is used here. That step is calculated in our DFT code, and is taken to be the same in VASP."}, "notes": ["At a charge of 0 or above, the vacancy's holes can bond the anions around it in many ways. So further starting structures brought those anions together, or moved one towards the empty site. The most promising new structures, if any, were also relaxed in r²SCAN, and count where it finds them clearly lower. A still lower one isn't ruled out.", "Each charge's spin was chosen at a k-point that splits degenerate levels, and in PBEsol unless another came close there, so a higher one may be the true one."], "caution": "Some of these results are doubtful; see the notes after them.", "values": {"host_band_gap_eV": 1.26, "stable_charges": [0, -1, -2], "transition_levels": [{"charges": "0/-1", "above_valence_band_eV": null, "below_conduction_band_eV": null}, {"charges": "-1/-2", "above_valence_band_eV": 0.68, "below_conduction_band_eV": 0.57}]}, "structure": {"cell": {"a": 5.367, "c": 10.745}, "sites": [["Be", "2a", 0, 0, 0], ["Be", "2c", 0, 0.5, 0.25], ["Ge", "2b", 0, 0, 0.5], ["Si", "2d", 0, 0.5, 0.75], ["As", "8g", 0.2274, 0.2441, 0.1273]], "relaxed_in": "r²SCAN", "starting_structure": "a calculated one from the Open Quantum Materials Database"}, "ground_state": {"method": "r²SCAN", "program": "our DFT code", "energy_above_hull_meV_per_atom": 0, "magnetic_order": "none"}, "notes_on_the_results": {"notes": ["Charges from +4 to −2 were calculated, in a supercell of 48 atoms whose images lie 10.0 Å apart. There, at one mean-value k-point, away from Γ, VASP relaxed 34 defect structures with PBEsol, and then, with r²SCAN, the best at each charge that the defect held. A relaxation stops, often at its first step in the second functional, once it is predicted to gain under 4 meV more in the first or 8 meV in the second, and that gain is counted. One that runs out of steps may have up to 50 meV left. The size correction (after Kumagai and Oba) uses a static permittivity of 11.3 to 11.6 by axis. Of two sites it is on the one that is lowest at a charge of −2, by 0.01 eV in PBEsol. Its other charges were started only there, and on another site its levels may differ.", "VASP then ran HSE06 on six of the defect's structures and on the perfect cell, with the atoms held. Those are the states that were stable in r²SCAN or might become so, and the hybrid hasn't tested any other charge. The valence-band top is the perfect cell's highest level, moved by HSE06's own step from its k-point to the true top, and the gap of 1.3 eV is HSE06's by our DFT code. The step from the perfect cell's highest filled level to the valence-band top is 0.63 eV, by two HSE06 runs in our DFT code on r²SCAN's structures: the perfect supercell at its one k-point, and the crystal's own cell on a k-mesh. Having only one k-point shifts that level, usually downwards through the exact exchange, and counting the step from it cancels that error.", "A carrier that is widely spread in r²SCAN isn't shown to be localised in the hybrid. In so small a cell its exchange with itself and the size correction then make its level too deep, so that isn't settled. In our tests such acceptors came out 0.15 to 0.35 eV deeper than measured.", "A hybrid can put a charge's structures and spins in another order than r²SCAN does, and tends to favour bonds between anions. So any other one that r²SCAN had relaxed was to be repeated too, if by r²SCAN's differences of energy it would come within 0.2 eV of being stable in HSE06, within 0.5 eV at a charge that HSE06 hadn't yet run, or within 0.8 eV where it has more such bonds than r²SCAN's choice. That added two runs, at a charge of +1 and 0, but none of them changes the stable states.", "As the Fermi level rises through the gap, the defect's charge goes from 0 to −1, then −2. (0/−1) isn't settled, and came out 0.16 eV above the valence-band top and 1.10 eV below the conduction-band bottom. (−1/−2) lies 0.68 eV above the valence-band top and 0.57 eV below the conduction-band bottom.", "Counting from the valence-band top, the study from r²SCAN's energies, in the same gap, has (0/−1) not settled; (−1/−2) at 0.72 eV.", "At a charge of −2, its 4 nearest As (at first 2.25 Å away) move about 0.1 Å inwards. At a charge of −1, with one unpaired electron and 55% of the atoms' spin on two As, its 4 nearest As (at first 2.25 Å away) move about 0.1 Å inwards. At a charge of 0, with two unpaired electrons and 60% of the atoms' spin on four As, its 4 nearest As (at first 2.25 Å away) move about 0.05 Å inwards.", "Separate calculations, on this crystal or similar ones, suggest that, at a charge of +3 or +2, the vacancy may have a lower structure than this search found, in which an atom of another element has left its own site for the empty one. So the values that this is estimated to change most aren't given, and others may be off by some tenths of an eV. The other values and notes are for the structures that were found, which may persist behind a barrier that wasn't calculated.", "The remaining notes are on the crystal's structure and ground state.", "At its size, the gap in r²SCAN is typically 20 to 40% too narrow, by our tests, and can be under half the real one."]}, "run_times": {"this_property": ["Our DFT code, r²SCAN single point (8 atoms, 75 k-points): 5 s on 4 vCPUs (AMD EPYC).", "Our DFT code, HSE06 single point with band energies (8 atoms, 5×5×5 k-mesh, bands at 2 k-points): 59 s on 16 vCPUs (AMD EPYC).", "Our DFT code, r²SCAN single point with band energies (8 atoms, 128 k-points, bands at 4 k-points): 10 s on 4 vCPUs (AMD EPYC).", "Our DFT code, r²SCAN DFPT Γ-point phonons, permittivity and Born charges with their ground state (8 atoms, 128 k-points, 432-point k-mesh for the density and further k-points of its own for the field's response): 75 s on 16 vCPUs (AMD EPYC).", "pydefect, finite-size charge corrections, 40 runs: 2 to 4 s each on 4 vCPUs (AMD EPYC), summing to 84 s.", "Our DFT code, HSE06 single point of the perfect supercell for the step to the valence-band top (48 atoms, 1 k-point): 54 s on 16 vCPUs (Intel Xeon).", "Our DFT code, HSE06 single point with band edges for the step to the valence-band top (8 atoms, 125 k-points): 56 s on 16 vCPUs (Intel Xeon).", "Its runs, timed or not, include those on the perfect crystal, and the semilocal search for the defect's structures."]}}